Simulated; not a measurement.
{"formula": "NaS3", "space_group": "P2_1/c", "property": "relaxed structure and formation energy", "method": {"name": "r²SCAN", "program": "dft", "known_error": "On compounds other than oxides and halides in our tests, it missed measured formation enthalpies by 0.06 eV per atom and volumes by 1.6% on average. Its competing phases and elements may have used any of our builds. Put on one zero, their energies agreed within 0.13 meV per atom in nine of ten, but about one magnetic run in fifty ended in another state."}, "notes": ["A learned potential took the relaxation's first steps, and DFT finished it. No distortion of lower symmetry was looked for, except any that an order of spins or orbitals brings, so the crystal may be unstable against one.", "The hull is built from a list of measured and predicted phases of these elements, in the same method. Most of those were relaxed by a learned potential and then loosely by DFT, which in a few left the potential's cell as it was.", "A label such as S1 counts that element's sites, in the structure's order.", "The formation energy is relative to bcc Na and orthorhombic S₈."], "structure": {"cell": {"a": 5.733, "b": 12.084, "c": 5.725, "beta": 100.47}, "sites": [["Na", "4e", 0.0075, 0.1254, 0.2565], ["S", "4e", 0.0472, 0.126, 0.7624], ["S", "4e", 0.408, 0.1238, 0.8626], ["S", "4e", 0.5, 0.1013, 0.2076]], "relaxed_in": "r²SCAN", "before_relaxation": {"source": "a guess, made by putting other elements into another crystal's structure, and relaxing or resizing it with learned potentials", "space_group": "Pc", "cell": {"a": 5.785, "b": 12.129, "c": 5.73, "beta": 102.18}, "sites": [["Na", "2a", 0, 0.1238, 0], ["Na", "2a", 0.0226, 0.3696, 0.525], ["S", "2a", 0.0702, 0.3743, 0.0347], ["S", "2a", 0.4277, 0.3662, 0.1499], ["S", "2a", 0.5079, 0.1687, 0.049], ["S", "2a", 0.5174, 0.3533, 0.5002], ["S", "2a", 0.6102, 0.1103, 0.378], ["S", "2a", 0.9715, 0.1234, 0.4949]]}}, "values": {"formation_energy_eV_per_atom": -0.532, "energy_above_hull_meV_per_atom": 2, "cohesive_energy_eV_per_atom": 3.02, "band_gap_eV": 0.96, "gap_is_direct": true, "least_direct_gap_eV": 0.96, "density_g_per_cm3": 2.03, "volume_Å3_per_atom": 24.37, "magnetic_order": "none", "dimensions_of_bonding": 3, "is_polar": false, "nearest_neighbours_Å": {"S–S": 1.97, "Na–S": 2.86}, "neighbours": {"Na": "6 S at 2.86 to 3.06 Å [NaS₆ octahedron, angles 70 to 101°; 1 more S at 3.50 Å]", "S1": "1 S at 2.04 Å and 4 Na at 2.86 to 3.06 Å", "S2": "2 S at 1.97 and 2.04 Å (111° apart)", "S3": "1 S at 1.97 Å and 2 Na at 2.89 and 2.90 Å"}, "lowest_mixture_of_other_formulas": [{"formula": "Na2S5", "space_group": "Pnma", "share_of_atoms": 0.875, "formation_energy_eV_per_atom": -0.61, "structure_is_from": "the Materials Project"}, {"formula": "S", "share_of_atoms": 0.125}], "energy_above_that_mixture_meV_per_atom": 2}, "notes_on_the_results": {"notes": ["The crystal's relaxation began in space group Pc with 16 atoms in the primitive cell, and ended within 0.03 Å of the higher symmetry of space group P2_1/c.", "Through its 6 S, Na shares edges with 4 Na, and corners with 6 Na (Na–S–Na 164 to 171°).", "Another structure of this formula, one built by analogy with a form of KS₃, in space group P2_1/c too but with its atoms arranged differently, lies 9 meV per atom above the crystal.", "No moments survive from a start with parallel spins.", "The band gap is direct, at Γ.", "At its size, the gap in r²SCAN is typically 20 to 40% too narrow, by our tests, and can be under half the real one."]}, "run_times": {"relaxation_and_ground_state": ["The learned potential PET-MAD, first guess at the structure, which DFT may not use (16 atoms): 13 s on 4 vCPUs (AMD EPYC).", "r²SCAN single point (16 atoms, 24 k-points, spin-polarised): 35 s on 4 vCPUs (Intel Xeon).", "r²SCAN relaxation, 3 runs (16 atoms): from 9 s (24 k-points, 8 steps) to 10 s (100 k-points, 2 steps) on 16 vCPUs (AMD EPYC), summing to 29 s.", "r²SCAN single point with band energies (16 atoms, 72 k-points, bands at 124 k-points): 23 s on 16 vCPUs (AMD EPYC).", "r²SCAN single point with band energies (16 atoms, 72 k-points, bands at 5 k-points): 36 s on 4 vCPUs (Intel Xeon).", "Together these used 19 vCPU-minutes."]}}